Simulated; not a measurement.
{"formula": "NaZnP", "space_group": "P4/nmm", "property": "point defect", "of": {"defect": "C on P's site"}, "method": {"name": "r²SCAN supercell at one k-point, searched from several starting structures in PBEsol, corrected for its size, and set against HSE06's band edges", "program": "VASP 6.6.1, with our DFT code for the band edges and the permittivity, and pydefect 0.10.1 for the correction", "known_error": "Twenty-four acceptors' levels were 0.26 eV from measured ones on average, and mostly too deep; formation energies were 0.5 eV off for Schottky and Frenkel pairs, nearly all in halides, and a like calculation of neutral oxygen vacancies was 0.8 eV off."}, "notes": ["Charges from +1 to −1 were calculated, in a supercell of 48 atoms whose images lie 10.6 Å apart. There, at one mean-value k-point, away from Γ, VASP relaxed nine defect structures with PBEsol, and then, with r²SCAN, the best at each charge that the defect held. A relaxation stops, often at its first step in the second functional, once it is predicted to gain under 4 meV more in the first or 8 meV in the second, and that gain is counted. One that runs out of steps may have up to 50 meV left. The size correction (after Kumagai and Oba) uses a static permittivity of 10.8 to 18.2 by axis.", "Only the nearest neighbours are listed, so longer bonds may be left out.", "The remaining notes are on the crystal's structure and ground state.", "A real form can lie above another if it is made at high pressure or temperature. DFT can also misrank two forms, as r²SCAN puts rutile above anatase, and hcp Co above bcc.", "The gap in r²SCAN is typically 20 to 30% too narrow, by our tests."], "caution": "The crystal's structure or ground state is in some doubt; see the notes after the results.", "structure": {"origin_choice": 2, "cell": {"a": 4.03, "c": 6.864}, "sites": [["Na", "2c", 0.25, 0.25, 0.3552], ["Zn", "2a", 0.75, 0.25, 0], ["P", "2c", 0.25, 0.25, 0.7886]], "relaxed_in": "r²SCAN", "starting_structure": "a calculated one from the Materials Project"}, "values": {"host_band_gap_eV": 1.77, "stable_charges": [0, -1], "transition_levels": [{"charges": "0/-1", "above_valence_band_eV": 0.41, "below_conduction_band_eV": 1.36}], "formation_energy_with_fermi_level_at_valence_band_top_eV": {"+1": 3.29, "0": 2.97, "-1": 3.38}, "formation_energy_with_fermi_level_in_mid_gap_eV": 2.49, "growth_for_these_energies": {"favours_the_defect": "most", "chemical_potentials_from_elements_at_0_K_eV": {"C": 0.0, "P": -1.26}, "in_equilibrium_with": ["elemental C", "solid NaZn₁₃ from the Materials Project", "solid Na₁₁Zn₂P₅ (structure by analogy)"]}, "unpaired_electrons": {"0": 1, "-1": 0}, "capture_of_a_carrier": {"charge_before": 0, "captures": "electron", "zero_phonon_line_eV": 1.36, "relaxation_energy_eV": 0.38, "mean_phonon_energy_meV": 28, "huang_rhys_factor": 13.3, "classical_barrier_to_nonradiative_capture_eV": 0.63, "emission_peak_if_radiative_eV": 0.98, "emission_width_at_300_K_eV": 0.35}}, "ground_state": {"method": "r²SCAN", "program": "our DFT code", "energy_above_hull_meV_per_atom": 21, "magnetic_order": "none"}, "notes_on_the_results": {"notes": ["Aligned by the mean electrostatic potential, HSE06's valence-band top lies 0.28 eV below r²SCAN's, and its conduction-band bottom 0.27 eV above r²SCAN's, whose gap is 1.21 eV with the supercell's settings. Unless it is said below, a deep level stays put while those edges move, so its depth changes by that edge's shift.", "No positive state was found to be stable in the gap (though the crossing (+1/0) lies only 0.32 eV inside the valence band).", "At a charge of −1, it has 4 Zn at 2.17 Å and 5 Na at 2.94 to 3.02 Å, where P had 4 Zn at 2.48 Å and 5 Na at 2.97 to 3.02 Å. At a charge of 0, with one unpaired electron and 59% of the atoms' spin on one C, it has 4 Zn at 2.10 Å and 4 Na at 3.19 Å, where P had 4 Zn at 2.48 Å and 5 Na at 2.97 to 3.02 Å (of which 1 Na is now 3.47 Å away), and lies 0.5 Å off the site.", "At a charge of 0 the defect can capture an electron from the conduction-band bottom, which frees 1.36 eV. The atoms then move, by 2.1 amu^½ Å in mass-weighted distance, and give 0.38 eV to phonons, so the emission peaks at 0.98 eV. Of that relaxation, 0.11 eV is the correction for the cell's size, mostly for the ions' polarisation beyond it. The motion and its forces are only those within the cell. By the forces that set off that motion, the phonons' mean energy is 28 meV, and so the Huang–Rhys factor is 13. That makes the band 0.24 eV wide at half its height in the cold, and 0.35 eV at 300 K. The two states' parabolas cross 0.63 eV up, which is the classical barrier to capture without light. Any error in HSE06's gap passes into these energies. Stiff modes rule the phonons' mean energy, so the Huang–Rhys factor is a lower bound. In our tests in GaN, this method's emission peaks were 0.15 to 0.9 eV too low.", "The remaining notes are on the crystal's structure and ground state.", "The crystal lies 21 meV per atom above another structure of this formula, one built by analogy with a form of KZnP, in space group P6_3/mmc."]}, "run_times": {"this_property": ["Our DFT code, r²SCAN single point (6 atoms, 96 k-points): 4 s on 4 vCPUs (AMD EPYC).", "Our DFT code, HSE06 single point with band energies (6 atoms, 128 k-points, bands at 3 k-points): 28 s on 16 vCPUs (AMD EPYC).", "Our DFT code, r²SCAN single point with band energies (6 atoms, 245 k-points, bands at 4 k-points): 4 s on 4 vCPUs (AMD EPYC).", "Our DFT code, r²SCAN DFPT Γ-point phonons, permittivity and Born charges with their ground state (6 atoms, 192 k-points, 1,352-point k-mesh for the density and further k-points of its own for the field's response): 36 s on 16 vCPUs (Intel Xeon).", "pydefect, finite-size charge corrections, 14 runs: 2 to 4 s each on 4 vCPUs (AMD EPYC), summing to 34 s.", "Its runs, timed or not, include those on the perfect crystal, and any on an element, but not those behind its hull of competing phases."]}}